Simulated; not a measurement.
{"formula": "CuPd2F6", "space_group": "P4_2/mnm", "property": "altermagnetism and spin splitting", "method": {"name": "r²SCAN+U (U = 3 eV on Cu)", "program": "dft", "known_error": "Its classing of a given order agreed with a second analysis for all 137 antiferromagnets in our tests, and r²SCAN overstated the largest splitting by 40% in the one metal that we set against photoemission (Yang et al., arXiv:2405.12575)."}, "notes": ["The remaining notes are on the crystal's structure and ground state.", "r²SCAN+U can choose the wrong magnetic order, or give one to a crystal that really has none.", "Where Cu is beyond divalent, the gap and the moments can be false: r²SCAN with a U gave both to LaCuO₃, whose films are paramagnetic metals (Wang et al., arXiv:2504.07369, 2025)."], "caution": "The crystal's structure or ground state is in some doubt; see the notes after the results.", "structure": {"cell": {"a": 4.854, "c": 9.958}, "sites": [["Cu", "2a", 0, 0, 0], ["Pd", "4e", 0, 0, 0.3354], ["F", "4f", 0.2804, 0.2804, 0], ["F", "8j", 0.3093, 0.3093, 0.3368]], "relaxed_in": "r²SCAN+U (U = 3 eV on Cu)", "starting_structure": "a calculated one from the Alexandria database"}, "values": {"is_altermagnet": true, "largest_spin_moment_within_a_sphere_μB": 1.36, "wave_type": "d", "mean_splitting_in_the_top_1_eV_of_filled_states_eV": 0.062, "mean_splitting_in_the_bottom_1_eV_of_empty_states_eV": 0.056, "largest_splitting_in_those_filled_states_eV": 0.323, "is_clearly_below_other_sorts_of_order": true, "best_other_order_less_best_altermagnet_meV_per_magnetic_atom": 8.0}, "ground_state": {"method": "r²SCAN+U", "program": "dft", "energy_above_hull_meV_per_atom": 23, "magnetic_order": "antiferromagnetic"}, "notes_on_the_results": {"notes": ["In the calculated order, spins are parallel out to 3.34 Å, and opposed in all of the Cu–Pd pairs at 3.80 Å and in all of the Pd–Pd pairs at 3.83 Å. The real crystal's pattern can be another.", "It is an altermagnet, of d-wave type. No translation or inversion takes one spin's atoms to the other's, but a fourfold screw rotation does. So the two spins' bands are split, with a sign that changes across two surfaces through Γ. Of the orders that were searched, the best that isn't an altermagnet lies 13 meV per Cu or Pd atom higher. That compares the best order of each sort on the structure and k-points of the search's rougher runs, and so leaves out what each gains by relaxing. An order that alternates from cell to cell is no altermagnet. For each of the 5 distinct ways to double the cell, the one that is most like this order was also run, with no atom moved from this order's own relaxed structure. The lowest of those, which alternates across the (001) planes, lies 8 meV per Cu or Pd atom higher. The energy that is given for the best other order counts the lowest of the doubled cells too.", "The splittings leave out spin–orbit coupling, and are between each band and the same band of the other spin at its k-point. A mean splitting is over a mesh of 1,009 k-points that is skewed to keep off the planes where symmetry allows no splitting. The largest splitting found in the top 1 eV of the filled states is 0.32 eV, between −0.82 and −0.50 eV from the valence top, at a point near k = (0.3, 0.25, 0.49). Bands are paired in order of energy, which understates a splitting where they cross. Here k is in the reciprocal axes of the conventional cell.", "The remaining notes are on the crystal's structure and ground state.", "The crystal has moments on Pd, which has no U, and in our tests on such compounds the gap in r²SCAN+U was typically a third of HSE06's."]}, "run_times": {"this_property": ["r²SCAN+U single point with band energies, 2 runs (18 atoms, 192 k-points, bands at 252 k-points, spin-polarised): 31 to 38 s each on 16 vCPUs (AMD EPYC).", "r²SCAN+U single point, 6 runs (spin-polarised): from 12 s (18 atoms, 128 k-points) to 54 s (36 atoms, 64 k-points) on 16 vCPUs (AMD EPYC), summing to 3.7 min.", "Together these used 77 vCPU-minutes."]}}